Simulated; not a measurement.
{"formula": "RhSbO4", "space_group": "Cmmm", "property": "electric field gradients and quadrupole couplings", "method": {"name": "r²SCAN", "program": "dft", "known_error": "In our tests on 74 crystals, 83 quadrupole couplings of various elements lay typically 10% from the measured ones, and within 25% four times in five, though small ones can be far off."}, "notes": ["The gradients are for atoms at rest. Vzz is the tensor's principal value of largest size. A coupling is the size of eQVzz/h, for the isotope's tabulated quadrupole moment Q (Stone, IAEA, INDC(NDS)-0833, 2021). A site's number counts its element's sites in the structure's order.", "Spin–orbit coupling is left out, which can move the gradients at and beside Sb. In our tests it moved some heavy elements' by next to nothing, and Bi's in Bi₂Se₃ by over half.", "The remaining notes are on the crystal's structure and ground state.", "The ground state's two gaps alone don't show whether spin–orbit coupling has inverted the bands."], "caution": "Some of these results are doubtful; see the notes after them.", "values": {"sites": {"Rh": {"Vzz_1e21_V_per_m2": -2.6, "asymmetry": 0.1}, "Sb": {"Vzz_1e21_V_per_m2": -11.2, "asymmetry": 0.89, "Vzz_axis": "along a (towards a neighbouring O)", "isotope": "121Sb", "quadrupole_coupling_size_MHz": 147, "highest_NQR_line_MHz": 39.7}, "O1": {"Vzz_1e21_V_per_m2": -14.6, "asymmetry": 0.43, "isotope": "17O", "quadrupole_coupling_size_MHz": 9.04, "highest_NQR_line_MHz": 2.62}, "O2": {"Vzz_1e21_V_per_m2": -13.9, "asymmetry": 0.12, "isotope": "17O", "quadrupole_coupling_size_MHz": 8.63, "highest_NQR_line_MHz": 2.58}}}, "structure": {"cell": {"a": 6.432, "b": 6.557, "c": 3.167}, "sites": [["Rh", "2a", 0, 0, 0], ["Sb", "2c", 0.5, 0, 0.5], ["O", "4h", 0.1959, 0, 0.5], ["O", "4i", 0, 0.3088, 0]], "relaxed_in": "r²SCAN", "starting_structure": "a calculated one from the Alexandria database"}, "ground_state": {"method": "r²SCAN", "program": "dft", "energy_above_hull_meV_per_atom": 34, "magnetic_order": "none"}, "notes_on_the_results": {"notes": ["By Löwdin's projections, Sb's p orbital along the axis of Vzz holds 0.59 electrons, and the two across it 0.57 each on average. These counts move charge from anions to cations, so they compare only between sites with like neighbours, and to about 0.03 electron. In our tests an imbalance of under 0.2 electron followed the gradient poorly.", "At Rh, O1 and O2, a coarser mesh of k-points may change the gradient by up to a quarter, or by 0.04 × 10²¹ V/m² where it is small.", "Where the asymmetry is near 1, Vzz's sign and axis say little.", "The remaining notes are on the crystal's structure and ground state.", "The crystal lies 34 meV per atom above another structure of this formula, one from the Materials Project in space group I4_1md.", "The ground state's bands, in r²SCAN, touch or overlap only slightly, and that functional can close a real gap."]}, "run_times": {"this_property": ["r²SCAN single point with electric field gradients (6 atoms, 5,832 k-points): 17 s on 16 vCPUs (Intel Xeon).", "r²SCAN single point with electric field gradients (6 atoms, 2,744 k-points): 27 s on 4 vCPUs (Intel Xeon).", "r²SCAN single point (6 atoms, 1,296 k-points): 21 s on 4 vCPUs (Intel Xeon).", "Together these used 7.7 vCPU-minutes."]}}